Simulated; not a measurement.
{"material": "amorphous In₉₅Hf₅ oxide", "family": "amorphous oxide semiconductors", "design": {"base": "In", "second": "Hf", "second_percent": 5, "third": null, "third_percent": 0, "fourth": null, "fourth_percent": 0}, "nominal_atomic_percent": {"Hf": 1.98, "In": 37.62, "O": 60.4}, "method": "One cell of this glass, which learned potentials quenched from the melt and DFT then relaxed. One cell's values scatter about the glass's. Springs kept the hot anions from pairing. So fast a quench leaves more disorder than a real glass has, and the composition may really crystallise or unmix. VASP then calculated the cells in r²SCAN+rVV10 at one k-point, without spin. A cell counts as relaxed if no force is over 0.15 eV/Å. A learned potential proposes how the ions follow a strain or a field, and directions in which it slides are pinned. That can leave one cell's modulus a fifth too high. The moduli are Voigt's averages, an upper bound. Neighbours are counted within 1.32 times the cation's usual distance to its three nearest anions, and their means are over the cations. The mean bond length averages each kind of bond's median. The formation energy is from the elements' crystals and molecules, whose runs had their own cutoff and k-meshes, with no correction. The electrons' responses are plain r²SCAN's. ε∞ is from our DFT code, by perturbation theory on a 3×3×3 mesh, with the cells as VASP had relaxed them. The ions' part of κ is VASP's, with Born charges from a finite field at one k-point. The spectrum is VASP's, of independent electrons on a 3×3×3 mesh, with the empty bands raised by HSE06's shift. Tauc's line is fitted where α is 30,000 to 200,000 per cm, and no gap is given where it ends well below the cells' lowest transitions. The index is at 633 nm, from our DFT code's ε∞, with that spectrum's dispersion.", "check_against_measurements": {"summary": "Against measurements on dense films and bulk glasses of oxides and oxynitrides, this method's mean error, and its root-mean-square error in a change, were: density 1% low and 5% (45 cases); Young's modulus 18% low and 21% (29 cases); index 1% high and 3% (34 cases); dielectric constant κ 3% low and 37% (76 cases); Tauc gap 13% low and 23% (31 cases, and 1 with no value). Over amorphous materials of all sorts, they were 1% high and 2% for 50 bond lengths, and 1% high and 13% for 53 coordination numbers. No formation energy or thermal conductivity was compared. Those cases had ε∞ from VASP's finite field at one k-point, so the index and κ with our DFT code's ε∞ haven't been compared with measurements.", "properties": {"density": {"bar": "met", "least_change_taken_as_resolved": "12%"}, "Young's modulus": {"bar": "missed, with an error in a change of 21% (23% among films), against a bar of 11% and 64% for predicting no change", "least_change_taken_as_resolved": "26%"}, "refractive index": {"bar": "missed, with an error in a change of 4.1% among films, against a bar of 3.5% and 19% for predicting no change", "least_change_taken_as_resolved": "7%"}, "dielectric constant κ": {"bar": "missed, with an error in a change of 37% (45% among films), against a bar of 15% and 90% for predicting no change", "least_change_taken_as_resolved": "57%"}, "mean bond length": {"bar": "missed, with an error in a change of 2.7% among films, against a bar of 2% and 22% for predicting no change", "least_change_taken_as_resolved": "4%"}, "mean coordination number": {"bar": "missed, with an error in a change of 13% (15% among films), against a bar of 10% and 69% for predicting no change", "least_change_taken_as_resolved": "17%"}}}, "atoms_in_the_cell": {"Hf": 2, "In": 38, "O": 61}, "density_g_per_cm3": 7.163, "youngs_modulus_gpa": 109.416, "mean_coordination": 5.65, "mean_bond_length_angstrom": 2.159, "formation_energy_ev_per_atom": -1.895, "static_dielectric_constant": 20.337, "refractive_index": 2.207, "bulk_modulus_gpa": 120.497, "shear_modulus_gpa": 40.565, "electronic_dielectric_constant": 4.575, "hse06_gap_between_levels_at_gamma_ev": 2.223, "failures": [], "structure_from_the_learned_potential": {"cubic_cell_side_angstrom": 10.998, "positions_angstrom": {"Hf": [[5.859, 0.12, 3.952], [9.689, 4.636, 7.094]], "In": [[1.021, 7.207, 5.527], [6.287, 9.462, 6.491], [3.285, 4.732, 10.807], [6.527, 4.202, 7.662], [7.19, 8.455, 1.896], [4.219, 2.369, 2.453], [4.181, 6.769, 7.465], [7.856, 1.604, 1.194], [0.136, 4.39, 10.974], [4.448, 10.516, 1.076], [5.349, 2.453, 9.914], [0.926, 1.846, 1.692], [8.127, 4.473, 10.696], [10.844, 9.905, 0.731], [9.863, 9.718, 6.709], [7.961, 7.203, 8.035], [5.453, 7.517, 10.539], [6.628, 6.052, 4.908], [9.399, 7.227, 10.793], [9.3, 10.899, 3.851], [1.941, 4.133, 7.705], [4.15, 7.807, 3.931], [1.912, 10.274, 3.309], [5.938, 5.28, 1.851], [7.628, 10.392, 9.783], [2.22, 1.588, 9.608], [1.434, 5.008, 2.939], [2.512, 9.94, 6.412], [4.378, 1.517, 6.45], [3.838, 4.287, 4.863], [2.256, 7.58, 0.355], [9.995, 1.476, 9.454], [8.94, 3.777, 3.384], [0.924, 7.058, 8.494], [0.785, 1.891, 6.021], [9.646, 7.407, 3.421], [8.217, 1.669, 6.63], [4.154, 10.098, 9.027]], "O": [[8.983, 0.157, 8.158], [8.323, 5.849, 3.676], [0.693, 0.603, 10.714], [1.898, 0.433, 5.09], [2.967, 6.07, 4.107], [4.662, 10.516, 5.651], [6.085, 10.168, 8.401], [8.602, 8.563, 9.47], [0.436, 4.914, 8.931], [6.033, 2.186, 7.535], [9.693, 5.534, 0.861], [4.951, 1.901, 4.42], [3.457, 3.387, 9.1], [5.778, 0.953, 2.016], [10.179, 9.069, 4.565], [1.484, 8.939, 1.734], [9.104, 0.024, 0.204], [5.904, 7.127, 8.595], [8.134, 8.566, 6.498], [9.596, 2.882, 10.908], [7.041, 1.397, 10.326], [8.783, 3.089, 8.126], [2.347, 8.677, 4.687], [8.767, 3.466, 5.499], [2.87, 6.453, 9.513], [7.448, 9.958, 3.266], [3.744, 8.974, 10.759], [3.08, 0.495, 7.847], [10.914, 3.515, 2.533], [4.737, 3.553, 0.827], [4.077, 0.787, 10.374], [10.42, 6.582, 6.951], [5.612, 4.565, 3.785], [0.702, 2.03, 8.204], [4.466, 9.744, 3.061], [7.508, 3.777, 1.62], [0.38, 8.032, 10.308], [2.87, 2.959, 6.225], [5.369, 7.65, 5.715], [6.286, 4.324, 9.69], [4.318, 6.35, 0.852], [0.171, 6.218, 3.974], [1.646, 5.644, 0.959], [2.815, 0.769, 2.017], [5.975, 7.193, 3.061], [7.239, 0.222, 5.497], [1.768, 3.067, 0.183], [8.486, 1.675, 3.129], [7.147, 6.663, 0.555], [9.344, 8.43, 1.611], [10.031, 0.687, 5.733], [0.344, 3.909, 6.205], [8.907, 5.701, 9.141], [0.74, 8.884, 7.105], [7.745, 5.576, 6.672], [3.442, 8.675, 7.738], [6.258, 9.43, 0.307], [2.645, 3.38, 3.307], [2.221, 6.142, 6.921], [4.971, 5.028, 6.523], [0.039, 0.149, 2.579]]}}, "structure_relaxed_by_dft": {"cubic_cell_side_angstrom": 10.971, "positions_angstrom": {"Hf": [[5.875, 0.1, 3.945], [9.726, 4.593, 7.163]], "In": [[0.61, 7.467, 5.475], [6.259, 9.447, 6.499], [3.315, 4.689, 10.775], [6.322, 4.357, 7.714], [7.182, 8.439, 1.914], [4.084, 2.153, 2.403], [4.119, 6.85, 7.389], [7.796, 1.656, 1.264], [0.155, 4.456, 10.969], [4.384, 10.379, 1.121], [5.283, 2.438, 9.911], [0.952, 1.843, 1.754], [8.029, 4.609, 10.747], [10.763, 9.967, 0.68], [9.733, 9.838, 7.135], [8.054, 7.2, 7.855], [5.499, 7.41, 10.45], [6.914, 6.211, 4.81], [9.348, 7.331, 10.595], [9.3, 10.767, 3.934], [2.169, 4.309, 7.553], [4.173, 7.718, 3.928], [1.535, 10.034, 3.382], [5.819, 5.165, 1.996], [7.525, 10.419, 9.806], [2.137, 1.612, 9.553], [1.592, 4.915, 2.959], [2.49, 9.925, 6.371], [4.408, 1.473, 6.47], [4.037, 4.086, 4.82], [2.21, 7.54, 0.298], [9.857, 1.612, 9.504], [8.951, 3.745, 3.444], [0.946, 7.06, 8.407], [0.746, 1.869, 6.063], [10.009, 7.146, 2.777], [8.117, 1.754, 6.643], [4.078, 10.089, 9.061]], "O": [[8.751, 0.34, 8.229], [8.578, 5.873, 3.642], [0.665, 0.667, 10.748], [1.728, 0.361, 5.056], [3.368, 5.814, 3.771], [4.602, 10.457, 5.619], [6.001, 10.158, 8.402], [8.735, 8.724, 9.158], [0.497, 4.881, 8.86], [6.019, 2.286, 7.525], [9.867, 5.82, 0.944], [4.933, 1.915, 4.396], [3.435, 3.33, 9.084], [5.758, 0.878, 2.004], [10.471, 8.882, 4.162], [1.289, 8.78, 1.705], [9.036, 0.141, 0.169], [5.958, 7.106, 8.472], [8.166, 8.646, 6.35], [9.527, 3.062, 10.941], [6.982, 1.46, 10.357], [8.752, 3.142, 8.187], [2.375, 8.563, 4.696], [8.895, 3.428, 5.542], [2.922, 6.365, 9.41], [7.479, 9.881, 3.36], [3.733, 8.867, 10.752], [3.057, 0.502, 7.835], [10.899, 3.537, 2.514], [4.686, 3.483, 0.931], [3.997, 0.77, 10.422], [10.216, 6.632, 6.997], [5.922, 4.524, 4.024], [0.555, 1.814, 8.193], [4.691, 9.564, 3.041], [7.492, 3.834, 1.673], [0.408, 8.045, 10.172], [2.856, 2.854, 6.179], [5.422, 7.588, 5.701], [6.165, 4.37, 9.754], [4.403, 6.268, 0.815], [0.377, 6.168, 3.935], [1.722, 5.625, 0.967], [2.725, 0.526, 2.089], [6.051, 7.096, 3.024], [7.1, 0.286, 5.573], [1.767, 3.067, 0.209], [8.401, 1.637, 3.219], [7.25, 6.679, 0.46], [9.264, 8.548, 1.402], [9.925, 0.593, 5.803], [0.423, 3.913, 6.278], [8.886, 5.734, 9.163], [0.634, 8.974, 7.113], [7.686, 5.5, 6.655], [3.327, 8.684, 7.784], [6.251, 9.36, 0.277], [2.593, 3.176, 3.344], [2.086, 6.334, 6.749], [4.538, 4.904, 6.775], [10.885, 0.188, 2.54]]}}, "run_times": ["r²SCAN response to a field in our DFT code, 4 runs (101 atoms): 33 to 40 s each on one H100."]}